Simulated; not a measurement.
{"formula": "VRhPd", "space_group": "I4mm", "property": "plasma frequency and Fermi velocity", "method": {"name": "r²SCAN", "program": "The DFT code and BoltzTraP2 26.3.1", "known_error": "In our tests on 28 metals, its plasma frequencies missed the measured ones by 13% in the median and were mostly too high, most of all in the magnets Fe and FeSn, at 1.7 and 2.6 times the measured."}, "notes": ["BoltzTraP2 interpolated the bands from 1367 irreducible k-points. The sums over the Fermi surface are at 300 K, without spin–orbit coupling, averaged over magnetic domains. The plasma frequency is Drude's, unscreened. All electrons are taken to have one mean free path λ, which isn't calculated. Correlations that make electrons heavier are left out.", "These are the figures of the magnetic order that is given, and can change much with that order.", "The remaining notes are on the crystal's structure and ground state.", "A non-collinear magnetic order, of which none was calculated, may be lower.", "r²SCAN can give a metal moments that are too large, or that the real one lacks, and can choose the wrong order."], "caution": "The crystal's structure or ground state is in some doubt; see the notes after the results.", "structure": {"cell": {"a": 2.752, "c": 11.119}, "sites": [["V", "2a", 0, 0, 0], ["Rh", "2a", 0, 0, 0.3525], ["Pd", "2a", 0, 0, 0.6661]], "relaxed_in": "r²SCAN", "starting_structure": "a calculated one from the Alexandria database"}, "values": {"plasma_frequency_eV": 4.38, "rms_fermi_velocity_1e5_m_per_s": 3.83, "resistivity_times_mean_free_path_1e-16_ohm_m2": 10.9, "lowest_plasma_frequency_eV": 3.07, "highest_plasma_frequency_eV": 4.9, "resistivity_times_mean_free_path_along_best_axis_1e-16_ohm_m2": 8.86, "resistivity_times_mean_free_path_along_worst_axis_1e-16_ohm_m2": 20.6}, "ground_state": {"method": "r²SCAN", "program": "dft", "energy_above_hull_meV_per_atom": 67, "magnetic_order": "antiferromagnetic"}, "notes_on_the_results": {"notes": ["The plasma frequency is 4.90 eV in the ab plane and 3.07 along c, with a root mean square of 4.38. On their own k-mesh, these sums have 0.70 states per eV and atom at the Fermi level.", "The resistivity times λ is 8.86 × 10⁻¹⁶ Ω m² in the ab plane and 20.6 along c, with a harmonic mean of 10.9.", "The remaining notes are on the crystal's structure and ground state.", "In its magnetic order, a distortion strains the crystal by up to 0.2% and shifts atoms by up to 0.02 Å, which is averaged out in the structure that is given."]}, "run_times": {"this_property": ["r²SCAN single point with band energies, 11 runs (12 atoms, 1,600 k-points, spin-polarised): from 65 s (bands at 88 k-points) to 2.7 min (bands at 341 k-points) on 16 vCPUs (Intel Xeon), summing to 22 min.", "BoltzTraP2, band interpolation and Boltzmann transport, 4 runs (12 atoms, 24 bands): from 6 s (88 irreducible k-points) to 16 s (1,367 irreducible k-points) on 4 vCPUs, summing to 36 s.", "Together these used 5.9 vCPU-hours."]}}